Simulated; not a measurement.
{"material": "amorphous Hf₅₁Mg₂₆Lu₂₃ oxide", "family": "amorphous high-κ oxides", "design": {"base": "Hf", "second": "Lu", "second_percent": 23, "third": "Mg", "third_percent": 26, "fourth": null, "fourth_percent": 0, "nitrogen": 0}, "nominal_atomic_percent": {"Hf": 19.43, "Lu": 8.76, "Mg": 9.9, "O": 61.9}, "method": "The learned potential PET-MAD-S 1.6 cooled 6 melts of about 99 atoms (starting temperature 4300 to 4500 K) at 95 to 290 K/ps, with its pressure corrected to DFT's, to 45% of their starting temperature, and then to 300 K in a few ps. r²SCAN+rVV10 then relaxed each glass's atoms and volume at 0 K. Springs kept the hot anions from pairing. So fast a quench leaves more disorder than a real glass has, and the composition may really crystallise or unmix. VASP then calculated the cells in r²SCAN+rVV10 at one k-point, without spin. A cell counts as relaxed if no force is over 0.15 eV/Å. A learned potential proposes how the ions follow a strain or a field, and directions in which it slides are pinned. That can leave one cell's modulus a fifth too high. The moduli are Voigt's averages, an upper bound. Neighbours are counted within 1.32 times the cation's usual distance to its three nearest anions, and their means are over the cations. The mean bond length averages each kind of bond's median. The formation energy is from the elements' crystals and molecules, whose runs had their own cutoff and k-meshes, with no correction. The electrons' responses are plain r²SCAN's. The spectrum is of independent electrons on a finer mesh, with the empty bands raised by HSE06's shift. Tauc's line is fitted where α is 30,000 to 200,000 per cm, and no gap is given where it ends well below the cells' lowest transitions. The index is at 633 nm, from ε∞ in a finite field, with that spectrum's dispersion.", "check_against_measurements": {"summary": "Against measurements on dense films and bulk glasses of oxides and oxynitrides, this method's mean error, and its root-mean-square error in a change, were: density 1% low and 5% (45 cases); Young's modulus 18% low and 21% (29 cases); index 1% high and 3% (34 cases); dielectric constant κ 3% low and 37% (76 cases); Tauc gap 13% low and 23% (31 cases, and 1 with no value). Over amorphous materials of all sorts, they were 1% high and 2% for 50 bond lengths, and 1% high and 13% for 53 coordination numbers. No formation energy or thermal conductivity was compared.", "properties": {"density": {"bar": "met", "least_change_taken_as_resolved": "12%"}, "Young's modulus": {"bar": "missed, with an error in a change of 21% (23% among films), against a bar of 11% and 64% for predicting no change", "least_change_taken_as_resolved": "26%"}, "refractive index": {"bar": "missed, with an error in a change of 4.1% among films, against a bar of 3.5% and 19% for predicting no change", "least_change_taken_as_resolved": "7%"}, "dielectric constant κ": {"bar": "missed, with an error in a change of 37% (45% among films), against a bar of 15% and 90% for predicting no change", "least_change_taken_as_resolved": "57%"}, "Tauc gap": {"bar": "missed, with an error in a change of 23%, against a bar of 9% and 39% for predicting no change", "least_change_taken_as_resolved": "26%"}, "mean bond length": {"bar": "missed, with an error in a change of 2.7% among films, against a bar of 2% and 22% for predicting no change", "least_change_taken_as_resolved": "4%"}, "mean coordination number": {"bar": "missed, with an error in a change of 13% (15% among films), against a bar of 10% and 69% for predicting no change", "least_change_taken_as_resolved": "17%"}}}, "density_g_per_cm3": {"mean": 8.269, "standard_error": 0.047, "cells": 6}, "youngs_modulus_gpa": {"mean": 139.276, "standard_error": 4.432, "cells": 5}, "refractive_index": {"mean": 1.981, "standard_error": 0.005, "cells": 4}, "static_dielectric_constant": {"mean": 16.448, "standard_error": 0.648, "cells": 4}, "tauc_gap_ev": {"mean": 5.558, "standard_error": 0.017, "cells": 4}, "mean_coordination": {"mean": 5.903, "standard_error": 0.059, "cells": 6}, "mean_bond_length_angstrom": {"mean": 2.119, "standard_error": 0.003, "cells": 6}, "formation_energy_ev_per_atom": {"mean": -3.572, "standard_error": 0.002, "cells": 6}, "reuss_lower_bound_on_youngs_modulus_gpa": 124.948, "neighbours": {"Hf": {"O": {"number": 6.155, "median_distance_angstrom": 2.094}}, "Lu": {"O": {"number": 6.327, "median_distance_angstrom": 2.241}}, "Mg": {"O": {"number": 5.034, "median_distance_angstrom": 2.042}}, "O": {"Hf": {"number": 1.935, "median_distance_angstrom": 2.094}, "Lu": {"number": 0.892, "median_distance_angstrom": 2.241}, "Mg": {"number": 0.805, "median_distance_angstrom": 2.042}}}, "spectrum": {"note": "Near and below the gap it includes the defect states that so fast a quench leaves.", "photon_energy_ev": [4.6, 5.1, 5.6, 6.1, 6.6, 7.1, 7.6, 8.1, 8.6], "epsilon_2": [0.0, 0.001, 0.051, 0.343, 1.195, 2.495, 3.677, 4.49, 4.805]}, "notes_on_the_results": {"remarks": ["1 of the 6 melts showed Bragg peaks at first, and ended amorphous only when cooled again, faster.", "Cell 5 gave no elastic constants. They came out unstable, which this method's noise can cause.", "HSE06's highest filled and lowest empty levels at Γ, which may be a defect's, lie 5.56, 5.46, 5.33, 5.11 eV apart in the cells. It puts the six levels on each side of the gap 1.14 eV further apart, on average, than r²SCAN does.", "Tauc's line is fitted to the cells' mean r²SCAN spectrum of independent electrons, raised by that much, where α is 30,000 to 200,000 cm⁻¹. α first reaches 10,000 cm⁻¹ at 5.70 eV and 100,000 cm⁻¹ at 6.40 eV.", "The cells' own indices are 1.989, 1.974, 1.991, 1.971, and those cells' mean density is 8.228 g/cm³."]}, "run_times": ["melt and quench on the learned potential PET-MAD-S 1.6 (with VASP's single points, to correct its pressure), 6 runs (97 to 102 atoms): 7,687 to 12,586 s each on 4 vCPUs (AMD EPYC).", "r²SCAN+rVV10 relaxation in VASP, 6 runs (97 to 102 atoms): 1,130 to 5,056 s each on 16 vCPUs (AMD EPYC).", "r²SCAN response to a field in VASP, 4 runs (97 to 102 atoms): 2,420 to 4,244 s each on 16 vCPUs (AMD EPYC).", "r²SCAN+rVV10 force constants in VASP, 4 runs (97 to 102 atoms): 1,100 to 1,847 s each on 16 vCPUs (AMD EPYC).", "r²SCAN+rVV10 elastic constants in VASP, 5 runs (97 to 102 atoms): 1,272 to 3,055 s each on 16 vCPUs (AMD EPYC, Intel Xeon).", "HSE06 levels in VASP, 4 runs (97 to 102 atoms): 384 to 939 s each on 16 vCPUs (AMD EPYC).", "r²SCAN optical spectrum in VASP, 4 runs (97 to 102 atoms): 591 to 1,731 s each on 16 vCPUs (AMD EPYC, Intel Xeon).", "r²SCAN+rVV10 elastic constants in VASP, with no result: 2,591 s on 16 vCPUs (AMD EPYC)."]}